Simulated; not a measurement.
{"formula": "Mg3V2O8", "space_group": "Cmce", "property": "Raman spectrum", "method": {"name": "harmonic modes at Γ, from force constants, Born charges and Raman tensors by perturbation theory in r²SCAN, with Placzek's formula for a powder's areas at 532 nm and 300 K, off resonance", "program": "The DFT code, with our own scripts for the modes, their symmetries and their areas", "known_error": "In our tests on 40 insulators, half of 110 measured Raman lines were met within 1.4%, and nine in ten within 7%; the line of largest area was the one that is measured strongest in 8 of 10 crystals (whose spectra we took from memory), and no efficiency was set against a measured one."}, "notes": ["Strongest means of largest area. Widths aren't calculated, and a narrow line may stand taller.", "The remaining notes are on the crystal's structure and ground state.", "In our tests on thirteen oxides of pentavalent V, the gap in r²SCAN was from 13% narrower than the measured one to 30% wider, and more often wider."], "caution": "The crystal's structure or ground state is in some doubt; see the notes after the results.", "structure": {"cell": {"a": 6.032, "b": 11.436, "c": 8.292}, "sites": [["Mg", "4a", 0, 0, 0], ["Mg", "8e", 0.25, 0.1357, 0.25], ["V", "8f", 0, 0.1203, 0.6197], ["O", "8f", 0, 0.0024, 0.2458], ["O", "8f", 0, 0.2482, 0.7262], ["O", "16g", 0.2285, 0.1176, 0.501]], "relaxed_in": "r²SCAN", "starting_structure": "a calculated one from the Materials Project"}, "values": {"lines_allowed_by_symmetry": 36, "strongest_line_cm-1": 883, "strongest_line_percent_of_area": 45, "strongest_line_efficiency_1e-9_per_cm_per_sr": 260, "total_efficiency_1e-9_per_cm_per_sr": 560, "lines": [{"frequency_cm-1": 144, "symmetry": "Ag", "area_percent_of_strongest": 2, "kinetic_energy_and_motion": "O 38%, V 36%, Mg 26%; shifts VO₄ groups"}, {"frequency_cm-1": 153, "symmetry": "B1g", "area_percent_of_strongest": 4, "kinetic_energy_and_motion": "V 49%, O 47%; shifts VO₄ groups"}, {"frequency_cm-1": 164, "symmetry": "B2g", "area_percent_of_strongest": "<1", "kinetic_energy_and_motion": "V 50%, O 43%; shifts VO₄ groups"}, {"frequency_cm-1": 183, "symmetry": "B1g", "area_percent_of_strongest": "<1", "kinetic_energy_and_motion": "O 51%, Mg 48%"}, {"frequency_cm-1": 209, "symmetry": "Ag", "area_percent_of_strongest": "<1", "kinetic_energy_and_motion": "V 51%, O 44%; shifts VO₄ groups"}, {"frequency_cm-1": 214, "symmetry": "B2g", "area_percent_of_strongest": "<1", "kinetic_energy_and_motion": "O 62%, Mg 38%"}, {"frequency_cm-1": 217, "symmetry": "B3g", "area_percent_of_strongest": "<1", "kinetic_energy_and_motion": "O 47%, V 46%; shifts VO₄ groups"}, {"frequency_cm-1": 228, "symmetry": "B1g", "area_percent_of_strongest": "<1", "kinetic_energy_and_motion": "Mg 71%, O 23%"}, {"frequency_cm-1": 237, "symmetry": "B3g", "area_percent_of_strongest": "<1", "kinetic_energy_and_motion": "V 60%, O 36%; shifts VO₄ groups"}, {"frequency_cm-1": 256, "symmetry": "B3g", "area_percent_of_strongest": "<1", "kinetic_energy_and_motion": "O 73%, Mg 18%"}, {"frequency_cm-1": 280, "symmetry": "B2g", "area_percent_of_strongest": "<1", "kinetic_energy_and_motion": "O 93%; turns VO₄ groups"}, {"frequency_cm-1": 280, "symmetry": "B1g", "area_percent_of_strongest": 2, "kinetic_energy_and_motion": "O 94%; turns VO₄ groups"}, {"frequency_cm-1": 281, "symmetry": "Ag", "area_percent_of_strongest": 10, "kinetic_energy_and_motion": "O 73%, V 22%"}, {"frequency_cm-1": 302, "symmetry": "B3g", "area_percent_of_strongest": 2, "kinetic_energy_and_motion": "Mg 61%, O 29%"}, {"frequency_cm-1": 317, "symmetry": "B2g", "area_percent_of_strongest": 1, "kinetic_energy_and_motion": "O 52%, Mg 43%"}, {"frequency_cm-1": 337, "symmetry": "B1g", "area_percent_of_strongest": 25, "kinetic_energy_and_motion": "O 83%, Mg 17%; bends VO₄ groups"}, {"frequency_cm-1": 352, "symmetry": "Ag", "area_percent_of_strongest": 26, "kinetic_energy_and_motion": "O 90%; bends VO₄ groups"}, {"frequency_cm-1": 360, "symmetry": "Ag", "area_percent_of_strongest": 4, "kinetic_energy_and_motion": "Mg 49%, O 42%; stretches Mg–O"}, {"frequency_cm-1": 375, "symmetry": "B1g", "area_percent_of_strongest": 2, "kinetic_energy_and_motion": "O 67%, Mg 27%; stretches Mg–O"}, {"frequency_cm-1": 384, "symmetry": "B3g", "area_percent_of_strongest": "<1", "kinetic_energy_and_motion": "O 85%; stretches Mg–O"}, {"frequency_cm-1": 406, "symmetry": "B3g", "area_percent_of_strongest": 3, "kinetic_energy_and_motion": "O 62%, Mg 38%; bends VO₄ groups"}, {"frequency_cm-1": 424, "symmetry": "Ag", "area_percent_of_strongest": "<1", "kinetic_energy_and_motion": "O 93%; bends VO₄ groups"}, {"frequency_cm-1": 430, "symmetry": "B3g", "area_percent_of_strongest": "<1", "kinetic_energy_and_motion": "Mg 52%, O 43%; stretches Mg–O"}, {"frequency_cm-1": 459, "symmetry": "B2g", "area_percent_of_strongest": 2, "kinetic_energy_and_motion": "O 94%; bends VO₄ groups"}, {"frequency_cm-1": 459, "symmetry": "B1g", "area_percent_of_strongest": 6, "kinetic_energy_and_motion": "O 69%, Mg 30%; stretches Mg–O"}, {"frequency_cm-1": 472, "symmetry": "B3g", "area_percent_of_strongest": 3, "kinetic_energy_and_motion": "O 90%; bends VO₄ groups"}, {"frequency_cm-1": 476, "symmetry": "Ag", "area_percent_of_strongest": 3, "kinetic_energy_and_motion": "O 94%; bends VO₄ groups"}, {"frequency_cm-1": 487, "symmetry": "B2g", "area_percent_of_strongest": 2, "kinetic_energy_and_motion": "O 91%; bends VO₄ groups"}, {"frequency_cm-1": 698, "symmetry": "Ag", "area_percent_of_strongest": 2, "kinetic_energy_and_motion": "O 64%, V 34%; stretches V–O antisymmetrically"}, {"frequency_cm-1": 746, "symmetry": "B3g", "area_percent_of_strongest": 2, "kinetic_energy_and_motion": "O 77%, V 19%; stretches V–O"}, {"frequency_cm-1": 819, "symmetry": "B1g", "area_percent_of_strongest": "<1", "kinetic_energy_and_motion": "O 66%, V 34%; stretches V–O antisymmetrically"}, {"frequency_cm-1": 834, "symmetry": "B2g", "area_percent_of_strongest": 7, "kinetic_energy_and_motion": "O 65%, V 35%; stretches V–O antisymmetrically"}, {"frequency_cm-1": 836, "symmetry": "Ag", "area_percent_of_strongest": 6, "kinetic_energy_and_motion": "O 66%, V 34%; stretches V–O antisymmetrically"}, {"frequency_cm-1": 872, "symmetry": "B3g", "area_percent_of_strongest": 2, "kinetic_energy_and_motion": "O 74%, V 25%; stretches V–O antisymmetrically"}, {"frequency_cm-1": 883, "symmetry": "Ag", "area_percent_of_strongest": 100, "kinetic_energy_and_motion": "O 96%; stretches V–O symmetrically"}, {"frequency_cm-1": 889, "symmetry": "B3g", "area_percent_of_strongest": "<1", "kinetic_energy_and_motion": "O 85%; stretches V–O"}], "optical_modes_by_where_symmetry_allows_them": {"Raman": "10Ag + 8B1g + 7B2g + 11B3g", "infrared": "12B1u + 11B2u + 8B3u", "neither Raman nor infrared": "8Au"}, "mean_electronic_permittivity": 3.56}, "ground_state": {"method": "r²SCAN", "program": "dft", "energy_above_hull_meV_per_atom": 0, "magnetic_order": "none"}, "notes_on_the_results": {"notes": ["A separate calculation of its harmonic spectrum, by frozen waves, found no imaginary mode at its own wavevectors.", "The remaining notes are on the crystal's structure and ground state.", "Learned potentials relaxed some other structures of this formula and put them higher, and DFT didn't calculate them, so one may still be lower."]}, "run_times": {"this_property": ["r²SCAN DFPT Γ-point phonons, permittivity and Born charges with their ground state (26 atoms, 45 k-points, 45-point k-mesh for the density and further k-points of its own for the field's response): 43 s on 16 vCPUs (AMD EPYC).", "r²SCAN DFPT Raman tensors and χ⁽²⁾ with their ground state (26 atoms, 18 k-points, 48-point k-mesh for the density and further k-points of its own for the field's response): 41 s on 16 vCPUs (AMD EPYC).", "Together these used 22 vCPU-minutes."]}}